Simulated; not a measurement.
{"formula": "Y2SnGe2", "space_group": "Cmmm", "property": "Mössbauer parameters", "of": {"nucleus": "119Sn"}, "method": {"name": "r²SCAN", "program": "dft", "known_error": "In our tests its isomer shifts missed 27 measured ones by 0.12 mm/s on average, and its splittings were typically a quarter off, and too large for tin(II)."}, "notes": ["The parameters are for atoms at rest. Velocities are for the γ ray of 23.87 keV. The splitting has the sign of eQVzz, for the excited level's tabulated quadrupole moment Q of −132 mb (Stone, IAEA, INDC(NDS)-0833, 2021).", "The isomer shift is against CaSnO₃ or SnO₂, from the density at the nucleus by a straight line that is fitted to the measured shifts of 27 sites. How well it ranks similar crystals hasn't been tested.", "Spin–orbit coupling is left out, which can move the gradients at and beside Sn. In our tests it moved some heavy elements' by next to nothing, and Bi's in Bi₂Se₃ by over half."], "values": {"sites": {"Sn": {"isomer_shift_mm_per_s": 2.33, "quadrupole_splitting_mm_per_s": -1.36, "Vzz_1e21_V_per_m2": 15.9, "asymmetry": 0.47, "Vzz_axis": "along b (towards a neighbouring Ge)"}}}, "structure": {"cell": {"a": 3.911, "b": 14.65, "c": 4.12}, "sites": [["Y", "4i", 0, 0.1341, 0], ["Sn", "2c", 0.5, 0, 0.5], ["Ge", "4j", 0, 0.3061, 0.5]], "relaxed_in": "r²SCAN", "starting_structure": "a calculated one from the Alexandria database"}, "ground_state": {"method": "r²SCAN", "program": "dft", "energy_above_hull_meV_per_atom": 82, "magnetic_order": "none"}, "notes_on_the_results": {"notes": ["By Löwdin's projections, Sn's valence shell holds 1.50 s and 2.80 p electrons, of which the p orbital along the axis of Vzz holds 0.72 electrons, and the two across it 1.04 each on average. These counts move charge from anions to cations, so they compare only between sites with like neighbours, and to about 0.03 electron. In our tests such counts followed large changes of a gradient, but not always those of about 10%. In a few test crystals an s electron was worth about +3.6 mm/s of shift, and a p electron −0.4."]}, "run_times": {"this_property": ["r²SCAN single point with electric field gradients (5 atoms, 3,528 k-points): 11 s on 16 vCPUs (AMD EPYC).", "r²SCAN single point with electric field gradients (5 atoms, 1,728 k-points): 18 s on 4 vCPUs (AMD EPYC).", "r²SCAN single point (5 atoms, 800 k-points): 30 s on 4 vCPUs (Intel Xeon).", "Together these used 6.1 vCPU-minutes."]}}